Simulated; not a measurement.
{"formula": "Sr4N2F5", "space_group": "Immm", "property": "relaxed structure and formation energy", "method": {"name": "r²SCAN", "program": "dft", "known_error": "On oxides and halides in our tests, it missed measured formation enthalpies by 0.07 eV per atom and volumes by 1% on average. Its competing phases and elements may have used any of our builds. Put on one zero, their energies agreed within 0.13 meV per atom in nine of ten, but about one magnetic run in fifty ended in another state."}, "notes": ["A learned potential took the relaxation's first steps, and DFT finished it. No distortion of lower symmetry was looked for, except any that an order of spins or orbitals brings, so the crystal may be unstable against one.", "The hull is built from a list of measured and predicted phases of these elements, in the same method. Most of those were relaxed by a learned potential and then loosely by DFT, which in a few left the potential's cell as it was.", "The states at the Fermi level are averaged over about 0.1 eV.", "A label such as Sr1 counts that element's sites, in the structure's order.", "The formation energy is relative to fcc Sr (ferromagnetic in r²SCAN, unlike the real metal; the moments lower that metal by about 8 meV per Sr atom), N₂ molecules and F₂ molecules.", "Our list of phases has no other structure of this formula, so none was compared.", "Without a U, r²SCAN can turn an insulating oxide or halide with moments into a metal.", "r²SCAN can give a metal moments that are too large, or that the real one lacks, and can choose the wrong order."], "caution": "Some of these results are doubtful; see the notes after them.", "values": {"formation_energy_eV_per_atom": -3.005, "energy_above_hull_meV_per_atom": 107, "cohesive_energy_eV_per_atom": 4.93, "band_gap_eV": 0.0, "states_at_fermi_level_per_eV_per_atom": 0.15, "unenhanced_sommerfeld_coefficient_mJ_per_K2_per_mol_of_atoms": 0.35, "density_g_per_cm3": 4.12, "volume_Å3_per_atom": 17.35, "magnetic_order": "ferromagnetic", "kind_of_order_is_decided_in_this_method": false, "net_moment_μB_per_formula_unit": 1.0, "dimensions_of_bonding": 3, "is_polar": false, "nearest_neighbours_Å": {"N–N": 1.34, "Sr–N": 2.4, "Sr–F": 2.49}, "neighbours": {"Sr1": "4 F (2 at 2.57 and 2 at 2.62 Å) and 4 N at 2.59 Å", "Sr2": "1 N at 2.40 Å and 6 F (2 at 2.49 and 4 at 2.54 Å)", "N": "1 N at 1.34 Å and 5 Sr (1 at 2.40 and 4 at 2.59 Å)", "F1": "4 Sr at 2.57 Å", "F2": "4 Sr (1 at 2.49, 2 at 2.54 and 1 at 2.62 Å)"}, "shortest_distances_of_other_pairs_Å": {"Sr–Sr": 3.32}, "lowest_mixture_of_other_formulas": [{"formula": "SrF2", "space_group": "Fm-3m", "share_of_atoms": 0.614, "formation_energy_eV_per_atom": -4.24, "structure_is_from": "the Materials Project"}, {"formula": "SrN2", "space_group": "I4/mmm", "share_of_atoms": 0.204, "formation_energy_eV_per_atom": -0.654, "structure_is_from": "the Materials Project"}, {"formula": "Sr2NF", "space_group": "R-3m", "share_of_atoms": 0.182, "formation_energy_eV_per_atom": -2.072, "structure_is_by_analogy": true}], "energy_above_that_mixture_meV_per_atom": 107}, "structure": {"cell": {"a": 3.741, "b": 6.854, "c": 14.886}, "sites": [["Sr", "4g", 0, 0.2577, 0], ["Sr", "4i", 0, 0, 0.2939], ["N", "4i", 0, 0, 0.4549], ["F", "2b", 0, 0.5, 0.5], ["F", "8l", 0, 0.2579, 0.1757]], "relaxed_in": "r²SCAN", "before_relaxation": {"source": "a calculated one from the Alexandria database", "space_group": "Immm", "cell": {"a": 3.781, "b": 6.924, "c": 15.042}, "sites": [["Sr", "4g", 0, 0.2586, 0], ["Sr", "4i", 0, 0, 0.2948], ["N", "4i", 0, 0, 0.4551], ["F", "2b", 0, 0.5, 0.5], ["F", "8l", 0, 0.2578, 0.1757]]}}, "notes_on_the_results": {"notes": ["Another state ties with parallel spins, which are shown by convention.", "Through its 4 N and 4 F, Sr1 shares faces with 3 Sr, edges with 7 Sr, and corners with 4 Sr. Through its 1 N and 6 F, Sr2 shares edges with 10 Sr, and corners with 2 Sr.", "The magnetic order is undecided, since the lowest states are too close to rank with confidence.", "Its electrons could fill whole bands, but these overlap the next by at least 0.70 eV."]}, "run_times": {"relaxation_and_ground_state": ["The learned potential PET-MAD, first guess at the structure, which DFT may not use (11 atoms): 12 s on 4 vCPUs (AMD EPYC).", "r²SCAN single point, 4 runs (11 atoms): from 9 s (135 k-points, light settings) to 14 s (135 k-points, spin-polarised, light settings) on 4 vCPUs (AMD EPYC), summing to 47 s.", "r²SCAN single point, 9 runs (spin-polarised): from 8 s (22 atoms, 64 k-points, light settings) to 34 s (22 atoms, 384 k-points) on 16 vCPUs (AMD EPYC), summing to 2.5 min.", "r²SCAN relaxation, 2 runs (spin-polarised): 13 s (11 atoms, 240 k-points, 5 steps) and 21 s (22 atoms, 60 k-points, 6 steps) on 16 vCPUs (AMD EPYC).", "r²SCAN single point with band energies, 5 runs (11 atoms, 768 k-points, spin-polarised): from 17 s (bands at 7 k-points) to 24 s (bands at 193 k-points) on 16 vCPUs (AMD EPYC), summing to 1.7 min.", "Together these used 80 vCPU-minutes."]}}